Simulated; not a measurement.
{"formula": "PbCrVO5", "space_group": "C2/c", "property": "effective masses", "method": {"name": "r²SCAN+U without spin–orbit coupling or phonons, as the bare bands' conductivity masses, averaged over each edge's carriers at 300 K", "program": "The DFT code and BoltzTraP2 26.3.1"}, "notes": ["A carrier's mass is the harmonic mean over directions.", "The distance to the next band is the least at one k-point, among the states within 0.1 eV of the edge.", "Spin–orbit coupling on its heavy atoms can change the masses markedly.", "The moments are held in their order, which a real crystal may have lost at 300 K. Another order, even of nearly the same energy, can halve or double a heavy mass.", "These masses can depend strongly on the U, and with the same U two codes differed by a quarter in one of our tests. Real carriers in such a crystal may hop as small polarons, which are left out.", "Coordinates of k are in the reciprocal axes of the conventional cell.", "The remaining notes are on the crystal's structure and ground state.", "In our tests on oxides, the gap in r²SCAN with a U missed measured ones by 0.5 eV on average, and was about as often too wide as too narrow.", "r²SCAN+U can choose the wrong magnetic order, or give one to a crystal that really has none."], "caution": "Some of these results are doubtful; see the notes after them.", "structure": {"cell": {"a": 6.983, "b": 9.179, "c": 7.314, "beta": 115.26}, "sites": [["Pb", "4e", 0, 0.3064, 0.25], ["Cr", "4a", 0, 0, 0], ["V", "4e", 0, 0.6881, 0.25], ["O", "4e", 0, 0.065, 0.25], ["O", "8f", 0.094, 0.2039, 0.6086], ["O", "8f", 0.1989, 0.4209, 0.9044]], "relaxed_in": "r²SCAN+U (U = 1 eV on Cr and 1 eV on V)", "starting_structure": "a calculated one from the Alexandria database"}, "values": {"electron_mass_mₑ": 1.8, "electron_masses_by_direction_mₑ": {"along b": 1.0, "at 2° from c": 2.2, "at 2° from the normal to the bc plane": 4.0}, "electron_density_of_states_mass_mₑ": 2.1, "effective_density_of_conduction_states_at_300_K_per_cm3": 7.5e+19, "conduction_bottom_at": "Γ", "distance_to_the_next_conduction_band_of_its_spin_eV": 0.43, "hole_mass_mₑ": 6.8, "hole_masses_by_direction_mₑ": {"at 2° from c": 2.6, "along b": 31, "at 2° from the normal to the bc plane": 42}, "hole_density_of_states_mass_mₑ": 11, "effective_density_of_valence_states_at_300_K_per_cm3": 8.6e+20, "valence_top_at": "zone-boundary point k = (0.5, 0.5, −0.5)", "distance_to_the_next_valence_band_of_its_spin_eV": 0.03}, "ground_state": {"method": "r²SCAN+U", "program": "dft", "energy_above_hull_meV_per_atom": 43, "magnetic_order": "antiferromagnetic"}, "notes_on_the_results": {"notes": ["The gap of these bands, 1.50 eV, is well under HSE06's, 2.61, but HSE06 can overstate the gaps of such compounds, so either may be the nearer."], "on_the_method": {"known_error": "We have no test on magnets or on bands as narrow as its holes', whose masses depend strongly on the functional and the U, and whose real carriers often hop as small polarons."}}, "run_times": {"this_property": ["r²SCAN+U single point with band energies, 5 runs (16 atoms, 175 k-points, spin-polarised): from 35 s (bands at 269 k-points) to 2.8 min (bands at 320 k-points) on 16 vCPUs (Intel Xeon), summing to 5.8 min.", "BoltzTraP2, band interpolation and Boltzmann transport (16 atoms, 8 bands, 683 irreducible k-points): 13 s on 4 vCPUs (AMD EPYC).", "Together these used 93 vCPU-minutes."]}}